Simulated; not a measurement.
{"material": "amorphous SmTaO₄ on GaN", "family": "amorphous insulators on GaN and silicon carbide", "design": {"channel": "GaN", "host": "Ta", "guest": "Sm", "share": 0.5, "nitrogen": 0}, "what": "one periodic stack of amorphous SmTaO₄ and GaN(0001), with two interfaces", "formula": "Ga120Sm17Ta17H18N120O77", "method": "Quenched from the melt with the learned potential PET-MAD, and partly relaxed in r²SCAN (our DFT code) with the channel's inner planes held. The barriers use this stack's line-up, HSE06 edges for the channel, and dielectric-dependent PBE0 edges for the vibrating glass. The channel is two mirrored halves, whose backs are capped with hydrogen and face each other across a gap.", "check_against_measurements": {"summary": "Barriers for holes were compared with 18 photoemission values from three groups, mostly of simple oxides on GaN. A change of insulator within one group's values was 0.63 eV off, against 1.03 eV for predicting no change, but among the metal oxides alone it was hardly better than predicting no change. Barriers for electrons failed the same check (1.6 eV off, no better than no change), and oxynitrides, the interface's own dipole and the other properties are unchecked.", "properties": {"barrier for holes": {"bar": "missed, with an error in a change of 0.63 eV, where 0.5 was allowed and predicting no change gives 1.03", "least_change_taken_as_resolved": "0.65 eV"}}, "failed": {"barrier for electrons": "an error in a change of 1.63 eV, against a bar of 0.50 and 1.60 for predicting no change"}}, "caveats": ["The learned potential treated Sm as Y. DFT has Sm with its 4f shell in the core, so the edges leave out any 4f levels.", "The hybrid's gaps of these glasses can miss those of real films by about 2 eV either way. Silica's is 9.9 eV against a measured 8.9 (Afanas'ev and Stesmans, 2000), and MgO's barriers on GaN are 2.3 eV for holes and 0.1 for electrons, against a measured 1.2 and 2.8 (Supardan and colleagues, 2019)."], "caution": "Some of these results are doubtful; see the notes after them.", "against_photoemission": "This very pair wasn't compared. In the check's Ta₂O₅ on GaN, the insulator's conduction edge over the channel's valence edge is 0.78 eV above one group's measured value, and the barrier for holes is 0.44 eV above one group's measured value. This design may miss by another amount.", "quench_ps": 13.8, "barriers_ev": {"electrons": 1.542, "holes": 1.056}, "r2scan_gap_at_one_k_point_ev": 2.432, "largest_force_left_ev_angstrom": 0.203, "structure_from_learned_potential": {"lattice_angstrom": [[9.567, 5.524, 0.0], [-9.567, 5.524, 0.0], [0.0, 0.0, 45.968]], "sites_fractional": [["Ga", 0.0025, 0.5035, 0.6088], ["Ga", 0.1719, 0.8327, 0.6109], ["Ga", 0.0, 0.0041, 0.6103], ["Ga", 0.1651, 0.3322, 0.6081], ["Ga", 0.3302, 0.6633, 0.6112], ["Ga", 0.332, 0.1622, 0.6096], ["Ga", 0.4937, 0.4961, 0.6084], ["Ga", 0.6704, 0.8366, 0.6112], ["Ga", 0.5043, 0.9969, 0.6139], ["Ga", 0.669, 0.3336, 0.6116], ["Ga", 0.8345, 0.6669, 0.6095], ["Ga", 0.8351, 0.1695, 0.6103], ["N", 0.1691, 0.6684, 0.5958], ["N", 0.3381, 0.9991, 0.5975], ["N", 0.168, 0.1654, 0.5956], ["N", 0.3312, 0.5002, 0.5955], ["N", 0.4995, 0.83, 0.5976], ["N", 0.5, 0.3307, 0.5969], ["N", 0.6643, 0.6655, 0.5971], ["N", 0.8338, 0.0023, 0.596], ["N", 0.6654, 0.1654, 0.5975], ["N", 0.8336, 0.5001, 0.5959], ["N", 0.0041, 0.836, 0.5973], ["N", 0.0004, 0.3352, 0.5958], ["Ga", 0.1674, 0.6672, 0.5536], ["Ga", 0.3345, 0.9996, 0.5545], ["Ga", 0.1668, 0.166, 0.5535], ["Ga", 0.3331, 0.5007, 0.5533], ["Ga", 0.4999, 0.8332, 0.5548], ["Ga", 0.5004, 0.3326, 0.554], ["Ga", 0.6665, 0.6672, 0.5541], ["Ga", 0.8333, 0.0003, 0.5539], ["Ga", 0.6659, 0.166, 0.5547], ["Ga", 0.8331, 0.4997, 0.5537], ["Ga", 0.0012, 0.834, 0.5543], ["Ga", 0.9996, 0.3333, 0.5535], ["N", 0.0, 0.5, 0.54], ["N", 0.1667, 0.8333, 0.54], ["N", 0.0, 0.0, 0.54], ["N", 0.1667, 0.3333, 0.54], ["N", 0.3333, 0.6667, 0.54], ["N", 0.3333, 0.1667, 0.54], ["N", 0.5, 0.5, 0.54], ["N", 0.6667, 0.8333, 0.54], ["N", 0.5, 0.0, 0.54], ["N", 0.6667, 0.3333, 0.54], ["N", 0.8333, 0.6667, 0.54], ["N", 0.8333, 0.1667, 0.54], ["Ga", 0.0, 0.5, 0.4974], ["Ga", 0.1667, 0.8333, 0.4974], ["Ga", 0.0, 0.0, 0.4974], ["Ga", 0.1667, 0.3333, 0.4974], ["Ga", 0.3333, 0.6667, 0.4974], ["Ga", 0.3333, 0.1667, 0.4974], ["Ga", 0.5, 0.5, 0.4974], ["Ga", 0.6667, 0.8333, 0.4974], ["Ga", 0.5, 0.0, 0.4974], ["Ga", 0.6667, 0.3333, 0.4974], ["Ga", 0.8333, 0.6667, 0.4974], ["Ga", 0.8333, 0.1667, 0.4974], ["N", 0.1667, 0.6667, 0.4834], ["N", 0.3333, 1.0, 0.4834], ["N", 0.1667, 0.1667, 0.4834], ["N", 0.3333, 0.5, 0.4834], ["N", 0.5, 0.8333, 0.4834], ["N", 0.5, 0.3333, 0.4834], ["N", 0.6667, 0.6667, 0.4834], ["N", 0.8333, 1.0, 0.4834], ["N", 0.6667, 0.1667, 0.4834], ["N", 0.8333, 0.5, 0.4834], ["N", 0.0, 0.8333, 0.4834], ["N", 1.0, 0.3333, 0.4834], ["Ga", 0.1667, 0.6667, 0.4409], ["Ga", 0.3333, 1.0, 0.4409], ["Ga", 0.1667, 0.1667, 0.4409], ["Ga", 0.3333, 0.5, 0.4409], ["Ga", 0.5, 0.8333, 0.4409], ["Ga", 0.5, 0.3333, 0.4409], ["Ga", 0.6667, 0.6667, 0.4409], ["Ga", 0.8333, 1.0, 0.4409], ["Ga", 0.6667, 0.1667, 0.4409], ["Ga", 0.8333, 0.5, 0.4409], ["Ga", 0.0, 0.8333, 0.4409], ["Ga", 1.0, 0.3333, 0.4409], ["N", 0.0, 0.5, 0.4269], ["N", 0.1667, 0.8333, 0.4269], ["N", 0.0, 0.0, 0.4269], ["N", 0.1667, 0.3333, 0.4269], ["N", 0.3333, 0.6667, 0.4269], ["N", 0.3333, 0.1667, 0.4269], ["N", 0.5, 0.5, 0.4269], ["N", 0.6667, 0.8333, 0.4269], ["N", 0.5, 0.0, 0.4269], ["N", 0.6667, 0.3333, 0.4269], ["N", 0.8333, 0.6667, 0.4269], ["N", 0.8333, 0.1667, 0.4269], ["Ga", 0.0, 0.5, 0.3844], ["Ga", 0.1667, 0.8333, 0.3844], ["Ga", 0.0, 0.0, 0.3844], ["Ga", 0.1667, 0.3333, 0.3844], ["Ga", 0.3333, 0.6667, 0.3844], ["Ga", 0.3333, 0.1667, 0.3844], ["Ga", 0.5, 0.5, 0.3844], ["Ga", 0.6667, 0.8333, 0.3844], ["Ga", 0.5, 0.0, 0.3844], ["Ga", 0.6667, 0.3333, 0.3844], ["Ga", 0.8333, 0.6667, 0.3844], ["Ga", 0.8333, 0.1667, 0.3844], ["N", 0.1667, 0.6667, 0.3704], ["N", 0.3333, 1.0, 0.3704], ["N", 0.1667, 0.1667, 0.3704], ["N", 0.3333, 0.5, 0.3704], ["N", 0.5, 0.8333, 0.3704], ["N", 0.5, 0.3333, 0.3704], ["N", 0.6667, 0.6667, 0.3704], ["N", 0.8333, 1.0, 0.3704], ["N", 0.6667, 0.1667, 0.3704], ["N", 0.8333, 0.5, 0.3704], ["N", 0.0, 0.8333, 0.3704], ["N", 1.0, 0.3333, 0.3704], ["H", 0.3333, 1.0, 0.3483], ["H", 0.1667, 0.1667, 0.3483], ["H", 0.3333, 0.5, 0.3483], ["H", 0.5, 0.8333, 0.3483], ["H", 0.6667, 0.6667, 0.3483], ["H", 0.6667, 0.1667, 0.3483], ["H", 0.8333, 0.5, 0.3483], ["H", 0.0, 0.8333, 0.3483], ["H", 1.0, 0.3333, 0.3483], ["Ga", 0.9998, 0.5025, 0.0], ["Ga", 0.1628, 0.832, 0.0018], ["Ga", 0.9977, 0.0032, 0.9991], ["Ga", 0.1645, 0.3369, 0.9966], ["Ga", 0.3327, 0.6663, 0.0004], ["Ga", 0.3302, 0.1659, 0.9983], ["Ga", 0.5039, 0.5029, 0.0018], ["Ga", 0.6685, 0.8384, 0.9992], ["Ga", 0.4987, 0.9993, 0.0008], ["Ga", 0.6676, 0.3359, 0.0037], ["Ga", 0.8295, 0.6656, 0.0003], ["Ga", 0.8335, 0.1711, 0.001], ["N", 0.1672, 0.668, 0.0145], ["N", 0.3317, 0.0001, 0.0136], ["N", 0.1654, 0.171, 0.0125], ["N", 0.3325, 0.498, 0.0132], ["N", 0.498, 0.8334, 0.014], ["N", 0.4959, 0.3307, 0.0142], ["N", 0.6683, 0.6717, 0.0149], ["N", 0.8349, 0.0054, 0.0139], ["N", 0.665, 0.1662, 0.015], ["N", 0.8353, 0.5024, 0.0153], ["N", 0.9956, 0.8354, 0.0139], ["N", 0.0012, 0.337, 0.0137], ["Ga", 0.167, 0.6667, 0.0567], ["Ga", 0.3335, 0.0005, 0.0563], ["Ga", 0.1666, 0.1679, 0.0554], ["Ga", 0.3324, 0.4989, 0.056], ["Ga", 0.5, 0.8331, 0.0563], ["Ga", 0.4984, 0.3324, 0.0567], ["Ga", 0.6675, 0.6679, 0.0567], ["Ga", 0.8338, 0.0004, 0.0562], ["Ga", 0.6667, 0.1661, 0.0571], ["Ga", 0.8346, 0.501, 0.0571], ["Ga", 0.9989, 0.8338, 0.0564], ["Ga", 0.0009, 0.3341, 0.0561], ["N", 0.0, 0.5, 0.0704], ["N", 0.1667, 0.8333, 0.0704], ["N", 0.0, 0.0, 0.0704], ["N", 0.1667, 0.3333, 0.0704], ["N", 0.3333, 0.6667, 0.0704], ["N", 0.3333, 0.1667, 0.0704], ["N", 0.5, 0.5, 0.0704], ["N", 0.6667, 0.8333, 0.0704], ["N", 0.5, 0.0, 0.0704], ["N", 0.6667, 0.3333, 0.0704], ["N", 0.8333, 0.6667, 0.0704], ["N", 0.8333, 0.1667, 0.0704], ["Ga", 0.0, 0.5, 0.113], ["Ga", 0.1667, 0.8333, 0.113], ["Ga", 0.0, 0.0, 0.113], ["Ga", 0.1667, 0.3333, 0.113], ["Ga", 0.3333, 0.6667, 0.113], ["Ga", 0.3333, 0.1667, 0.113], ["Ga", 0.5, 0.5, 0.113], ["Ga", 0.6667, 0.8333, 0.113], ["Ga", 0.5, 0.0, 0.113], ["Ga", 0.6667, 0.3333, 0.113], ["Ga", 0.8333, 0.6667, 0.113], ["Ga", 0.8333, 0.1667, 0.113], ["N", 0.1667, 0.6667, 0.1269], ["N", 0.3333, 1.0, 0.1269], ["N", 0.1667, 0.1667, 0.1269], ["N", 0.3333, 0.5, 0.1269], ["N", 0.5, 0.8333, 0.1269], ["N", 0.5, 0.3333, 0.1269], ["N", 0.6667, 0.6667, 0.1269], ["N", 0.8333, 1.0, 0.1269], ["N", 0.6667, 0.1667, 0.1269], ["N", 0.8333, 0.5, 0.1269], ["N", 0.0, 0.8333, 0.1269], ["N", 1.0, 0.3333, 0.1269], ["Ga", 0.1667, 0.6667, 0.1695], ["Ga", 0.3333, 1.0, 0.1695], ["Ga", 0.1667, 0.1667, 0.1695], ["Ga", 0.3333, 0.5, 0.1695], ["Ga", 0.5, 0.8333, 0.1695], ["Ga", 0.5, 0.3333, 0.1695], ["Ga", 0.6667, 0.6667, 0.1695], ["Ga", 0.8333, 1.0, 0.1695], ["Ga", 0.6667, 0.1667, 0.1695], ["Ga", 0.8333, 0.5, 0.1695], ["Ga", 0.0, 0.8333, 0.1695], ["Ga", 1.0, 0.3333, 0.1695], ["N", 0.0, 0.5, 0.1834], ["N", 0.1667, 0.8333, 0.1834], ["N", 0.0, 0.0, 0.1834], ["N", 0.1667, 0.3333, 0.1834], ["N", 0.3333, 0.6667, 0.1834], ["N", 0.3333, 0.1667, 0.1834], ["N", 0.5, 0.5, 0.1834], ["N", 0.6667, 0.8333, 0.1834], ["N", 0.5, 0.0, 0.1834], ["N", 0.6667, 0.3333, 0.1834], ["N", 0.8333, 0.6667, 0.1834], ["N", 0.8333, 0.1667, 0.1834], ["Ga", 0.0, 0.5, 0.226], ["Ga", 0.1667, 0.8333, 0.226], ["Ga", 0.0, 0.0, 0.226], ["Ga", 0.1667, 0.3333, 0.226], ["Ga", 0.3333, 0.6667, 0.226], ["Ga", 0.3333, 0.1667, 0.226], ["Ga", 0.5, 0.5, 0.226], ["Ga", 0.6667, 0.8333, 0.226], ["Ga", 0.5, 0.0, 0.226], ["Ga", 0.6667, 0.3333, 0.226], ["Ga", 0.8333, 0.6667, 0.226], ["Ga", 0.8333, 0.1667, 0.226], ["N", 0.1667, 0.6667, 0.2399], ["N", 0.3333, 1.0, 0.2399], ["N", 0.1667, 0.1667, 0.2399], ["N", 0.3333, 0.5, 0.2399], ["N", 0.5, 0.8333, 0.2399], ["N", 0.5, 0.3333, 0.2399], ["N", 0.6667, 0.6667, 0.2399], ["N", 0.8333, 1.0, 0.2399], ["N", 0.6667, 0.1667, 0.2399], ["N", 0.8333, 0.5, 0.2399], ["N", 0.0, 0.8333, 0.2399], ["N", 1.0, 0.3333, 0.2399], ["H", 0.3333, 1.0, 0.2621], ["H", 0.1667, 0.1667, 0.2621], ["H", 0.3333, 0.5, 0.2621], ["H", 0.5, 0.8333, 0.2621], ["H", 0.6667, 0.6667, 0.2621], ["H", 0.6667, 0.1667, 0.2621], ["H", 0.8333, 0.5, 0.2621], ["H", 0.0, 0.8333, 0.2621], ["H", 1.0, 0.3333, 0.2621], ["O", 0.9737, 0.8647, 0.8244], ["O", 0.672, 0.6271, 0.9119], ["Sm", 0.7166, 0.7322, 0.7363], ["Sm", 0.3689, 0.0094, 0.6829], ["O", 0.7525, 0.103, 0.7725], ["Sm", 0.5302, 0.6962, 0.9334], ["O", 0.1391, 0.3508, 0.9561], ["O", 0.987, 0.3308, 0.8168], ["O", 0.9433, 0.1687, 0.8668], ["O", 0.1782, 0.6985, 0.7629], ["O", 0.5896, 0.6501, 0.6985], ["Ta", 0.6652, 0.0894, 0.7363], ["O", 0.9271, 0.7589, 0.7506], ["O", 0.0186, 0.5216, 0.649], ["O", 0.9848, 0.3957, 0.7625], ["O", 0.6713, 0.8541, 0.9606], ["O", 0.9899, 0.0084, 0.6502], ["O", 0.4621, 0.4665, 0.6494], ["O", 0.1663, 0.1448, 0.9107], ["Ta", 0.2764, 0.8685, 0.7853], ["O", 0.0425, 0.1012, 0.7514], ["O", 0.7957, 0.9912, 0.8236], ["O", 0.0257, 0.5323, 0.9602], ["O", 0.2971, 0.008, 0.912], ["O", 0.7309, 0.1222, 0.9083], ["Sm", 0.0072, 0.8436, 0.672], ["O", 0.9735, 0.4929, 0.8589], ["Sm", 0.4795, 0.5395, 0.7926], ["Sm", 0.9738, 0.1689, 0.9257], ["Ta", 0.0418, 0.3744, 0.8596], ["O", 0.593, 0.7987, 0.89], ["O", 0.3976, 0.6766, 0.8073], ["O", 0.1447, 0.1535, 0.8311], ["Sm", 0.1751, 0.5359, 0.797], ["O", 0.8502, 0.1911, 0.6503], ["O", 0.3315, 0.0237, 0.8154], ["O", 0.7604, 0.4559, 0.7111], ["Ta", 0.1593, 0.6458, 0.6788], ["Ta", 0.1825, 0.5259, 0.9318], ["O", 0.1247, 0.6456, 0.9132], ["O", 0.6355, 0.7443, 0.7761], ["O", 0.8239, 0.6252, 0.961], ["Ta", 0.9715, 0.6444, 0.9329], ["O", 0.1931, 0.9581, 0.7663], ["Sm", 0.9569, 0.6521, 0.8313], ["Sm", 0.591, 0.8884, 0.7986], ["O", 0.5859, 0.4825, 0.7526], ["O", 0.6808, 0.8588, 0.6512], ["Sm", 0.4103, 0.6953, 0.8583], ["O", 0.328, 0.6438, 0.9604], ["Sm", 0.8571, 0.355, 0.6761], ["Ta", 0.9527, 0.0042, 0.8403], ["Ta", 0.7082, 0.7136, 0.8742], ["O", 0.3969, 0.2203, 0.8656], ["Ta", 0.0576, 0.9522, 0.7386], ["Ta", 0.309, 0.3041, 0.6699], ["Sm", 0.1109, 0.3222, 0.7393], ["O", 0.182, 0.8268, 0.652], ["Ta", 0.824, 0.304, 0.7938], ["O", 0.8684, 0.4952, 0.7962], ["Sm", 0.4993, 0.7728, 0.6794], ["O", 0.8993, 0.9003, 0.7085], ["O", 0.5636, 0.2498, 0.917], ["O", 0.127, 0.8241, 0.962], ["O", 0.451, 0.3922, 0.917], ["O", 0.8321, 0.6741, 0.6494], ["O", 0.8148, 0.4942, 0.9156], ["O", 0.0035, 0.8156, 0.9152], ["O", 0.5481, 0.5189, 0.9629], ["O", 0.8286, 0.1964, 0.9605], ["O", 0.2709, 0.4431, 0.7706], ["Sm", 0.8378, 0.0259, 0.678], ["O", 0.8026, 0.6265, 0.8616], ["O", 0.0601, 0.3731, 0.9037], ["O", 0.1825, 0.7417, 0.8176], ["O", 0.2232, 0.4812, 0.8466], ["O", 0.0248, 0.681, 0.6984], ["O", 0.1742, 0.9831, 0.7062], ["O", 0.5703, 0.6381, 0.8444], ["O", 0.6886, 0.357, 0.6514], ["O", 0.4777, 0.3291, 0.6988], ["O", 0.5185, 0.9082, 0.8423], ["O", 0.6839, 0.2809, 0.7596], ["O", 0.6379, 0.9252, 0.7173], ["O", 0.8224, 0.1955, 0.7125], ["Sm", 0.9753, 0.5801, 0.7427], ["Ta", 0.5945, 0.3446, 0.7315], ["O", 0.3165, 0.1509, 0.6518], ["O", 0.214, 0.2809, 0.7036], ["O", 0.5018, 0.979, 0.6538], ["O", 0.6727, 0.3365, 0.9634], ["O", 0.436, 0.3261, 0.8056], ["Ta", 0.6611, 0.1704, 0.9405], ["Sm", 0.6537, 0.5231, 0.6729], ["Sm", 0.701, 0.0674, 0.8609], ["O", 0.3088, 0.6455, 0.6519], ["O", 0.3026, 0.1319, 0.9589], ["O", 0.179, 0.3192, 0.6476], ["O", 0.4597, 0.9408, 0.7704], ["O", 0.3301, 0.5867, 0.9056], ["Ta", 0.6379, 0.4595, 0.9347], ["O", 0.0098, 0.0188, 0.9579], ["O", 0.7139, 0.2157, 0.826], ["O", 0.3202, 0.7921, 0.6985], ["Ta", 0.1411, 0.9743, 0.9376], ["Ta", 0.3635, 0.2025, 0.9058], ["Ta", 0.3247, 0.177, 0.8276], ["O", 0.5291, 0.1332, 0.7189], ["O", 0.8664, 0.9044, 0.8749], ["O", 0.0881, 0.4865, 0.7042], ["O", 0.5232, 0.0223, 0.9601]]}, "structure_after_r2scan": {"lattice_angstrom": [[9.567, 5.524, 0.0], [-9.567, 5.524, 0.0], [0.0, 0.0, 45.968]], "sites_fractional": [["Ga", 0.0002, 0.5018, 0.6087], ["Ga", 0.1714, 0.8315, 0.6101], ["Ga", 0.9973, 0.0056, 0.6095], ["Ga", 0.1639, 0.3317, 0.608], ["Ga", 0.3273, 0.6618, 0.6109], ["Ga", 0.3293, 0.1615, 0.609], ["Ga", 0.4923, 0.4954, 0.6083], ["Ga", 0.6671, 0.8333, 0.6111], ["Ga", 0.504, 0.996, 0.6132], ["Ga", 0.6665, 0.332, 0.6111], ["Ga", 0.8337, 0.6663, 0.6083], ["Ga", 0.8328, 0.1681, 0.6099], ["N", 0.1668, 0.6665, 0.5953], ["N", 0.3375, 0.999, 0.5972], ["N", 0.1664, 0.1656, 0.595], ["N", 0.3302, 0.4997, 0.5954], ["N", 0.4971, 0.828, 0.5973], ["N", 0.4977, 0.33, 0.5966], ["N", 0.6626, 0.6637, 0.5966], ["N", 0.8294, 1.0, 0.5956], ["N", 0.6641, 0.1648, 0.5969], ["N", 0.8319, 0.4984, 0.5956], ["N", 0.004, 0.8372, 0.597], ["N", 0.9991, 0.3341, 0.5956], ["Ga", 0.1671, 0.6668, 0.5535], ["Ga", 0.3347, 0.9997, 0.5544], ["Ga", 0.1666, 0.1663, 0.5532], ["Ga", 0.3329, 0.5007, 0.5534], ["Ga", 0.4996, 0.8329, 0.5548], ["Ga", 0.5002, 0.3327, 0.554], ["Ga", 0.666, 0.6669, 0.554], ["Ga", 0.8325, 1.0, 0.5537], ["Ga", 0.6657, 0.166, 0.5545], ["Ga", 0.8329, 0.4993, 0.5536], ["Ga", 0.0013, 0.8345, 0.5542], ["Ga", 0.9995, 0.3332, 0.5535], ["N", 0.0, 0.5, 0.54], ["N", 0.1667, 0.8333, 0.54], ["N", 0.0, 0.0, 0.54], ["N", 0.1667, 0.3333, 0.54], ["N", 0.3333, 0.6667, 0.54], ["N", 0.3333, 0.1667, 0.54], ["N", 0.5, 0.5, 0.54], ["N", 0.6667, 0.8333, 0.54], ["N", 0.5, 0.0, 0.54], ["N", 0.6667, 0.3333, 0.54], ["N", 0.8333, 0.6667, 0.54], ["N", 0.8333, 0.1667, 0.54], ["Ga", 0.0, 0.5, 0.4974], ["Ga", 0.1667, 0.8333, 0.4974], ["Ga", 0.0, 0.0, 0.4974], ["Ga", 0.1667, 0.3333, 0.4974], ["Ga", 0.3333, 0.6667, 0.4974], ["Ga", 0.3333, 0.1667, 0.4974], ["Ga", 0.5, 0.5, 0.4974], ["Ga", 0.6667, 0.8333, 0.4974], ["Ga", 0.5, 0.0, 0.4974], ["Ga", 0.6667, 0.3333, 0.4974], ["Ga", 0.8333, 0.6667, 0.4974], ["Ga", 0.8333, 0.1667, 0.4974], ["N", 0.1667, 0.6667, 0.4834], ["N", 0.3333, 1.0, 0.4834], ["N", 0.1667, 0.1667, 0.4834], ["N", 0.3333, 0.5, 0.4834], ["N", 0.5, 0.8333, 0.4834], ["N", 0.5, 0.3333, 0.4834], ["N", 0.6667, 0.6667, 0.4834], ["N", 0.8333, 1.0, 0.4834], ["N", 0.6667, 0.1667, 0.4834], ["N", 0.8333, 0.5, 0.4834], ["N", 0.0, 0.8333, 0.4834], ["N", 1.0, 0.3333, 0.4834], ["Ga", 0.1667, 0.6667, 0.4409], ["Ga", 0.3333, 1.0, 0.4409], ["Ga", 0.1667, 0.1667, 0.4409], ["Ga", 0.3333, 0.5, 0.4409], ["Ga", 0.5, 0.8333, 0.4409], ["Ga", 0.5, 0.3333, 0.4409], ["Ga", 0.6667, 0.6667, 0.4409], ["Ga", 0.8333, 1.0, 0.4409], ["Ga", 0.6667, 0.1667, 0.4409], ["Ga", 0.8333, 0.5, 0.4409], ["Ga", 0.0, 0.8333, 0.4409], ["Ga", 1.0, 0.3333, 0.4409], ["N", 0.0, 0.5, 0.4269], ["N", 0.1667, 0.8333, 0.4269], ["N", 0.0, 0.0, 0.4269], ["N", 0.1667, 0.3333, 0.4269], ["N", 0.3333, 0.6667, 0.4269], ["N", 0.3333, 0.1667, 0.4269], ["N", 0.5, 0.5, 0.4269], ["N", 0.6667, 0.8333, 0.4269], ["N", 0.5, 0.0, 0.4269], ["N", 0.6667, 0.3333, 0.4269], ["N", 0.8333, 0.6667, 0.4269], ["N", 0.8333, 0.1667, 0.4269], ["Ga", 0.0, 0.5, 0.3844], ["Ga", 0.1667, 0.8333, 0.3844], ["Ga", 0.0, 0.0, 0.3844], ["Ga", 0.1667, 0.3333, 0.3844], ["Ga", 0.3333, 0.6667, 0.3844], ["Ga", 0.3333, 0.1667, 0.3844], ["Ga", 0.5, 0.5, 0.3844], ["Ga", 0.6667, 0.8333, 0.3844], ["Ga", 0.5, 0.0, 0.3844], ["Ga", 0.6667, 0.3333, 0.3844], ["Ga", 0.8333, 0.6667, 0.3844], ["Ga", 0.8333, 0.1667, 0.3844], ["N", 0.1667, 0.6667, 0.3704], ["N", 0.3333, 1.0, 0.3704], ["N", 0.1667, 0.1667, 0.3704], ["N", 0.3333, 0.5, 0.3704], ["N", 0.5, 0.8333, 0.3704], ["N", 0.5, 0.3333, 0.3704], ["N", 0.6667, 0.6667, 0.3704], ["N", 0.8333, 1.0, 0.3704], ["N", 0.6667, 0.1667, 0.3704], ["N", 0.8333, 0.5, 0.3704], ["N", 0.0, 0.8333, 0.3704], ["N", 1.0, 0.3333, 0.3704], ["H", 0.3333, 1.0, 0.3483], ["H", 0.1667, 0.1667, 0.3483], ["H", 0.3333, 0.5, 0.3483], ["H", 0.5, 0.8333, 0.3483], ["H", 0.6667, 0.6667, 0.3483], ["H", 0.6667, 0.1667, 0.3483], ["H", 0.8333, 0.5, 0.3483], ["H", 0.0, 0.8333, 0.3483], ["H", 1.0, 0.3333, 0.3483], ["Ga", 0.0007, 0.5017, 0.0005], ["Ga", 0.1643, 0.8312, 0.0021], ["Ga", 0.0003, 0.0022, 0.999], ["Ga", 0.1657, 0.3358, 0.9971], ["Ga", 0.3332, 0.6656, 0.0013], ["Ga", 0.332, 0.1653, 0.9985], ["Ga", 0.5055, 0.5005, 0.0019], ["Ga", 0.672, 0.84, 0.9997], ["Ga", 0.4995, 0.9984, 0.0011], ["Ga", 0.6692, 0.3352, 0.0037], ["Ga", 0.8309, 0.6649, 0.0002], ["Ga", 0.8358, 0.1709, 0.0018], ["N", 0.1677, 0.6672, 0.0148], ["N", 0.3329, 0.9994, 0.0138], ["N", 0.1674, 0.1705, 0.0126], ["N", 0.3346, 0.4973, 0.0133], ["N", 0.5, 0.833, 0.0142], ["N", 0.498, 0.3295, 0.0144], ["N", 0.6693, 0.6707, 0.0147], ["N", 0.8386, 0.0059, 0.0142], ["N", 0.6662, 0.1656, 0.0151], ["N", 0.8361, 0.5019, 0.0153], ["N", 0.9971, 0.8344, 0.0139], ["N", 0.0033, 0.3374, 0.0141], ["Ga", 0.1668, 0.6666, 0.0569], ["Ga", 0.3336, 0.0005, 0.0564], ["Ga", 0.1667, 0.1677, 0.0554], ["Ga", 0.3327, 0.4986, 0.0561], ["Ga", 0.5002, 0.8332, 0.0564], ["Ga", 0.4987, 0.3322, 0.0567], ["Ga", 0.6676, 0.6678, 0.0566], ["Ga", 0.8344, 0.0005, 0.0564], ["Ga", 0.6666, 0.1661, 0.0572], ["Ga", 0.8346, 0.501, 0.0571], ["Ga", 0.9988, 0.8337, 0.0563], ["Ga", 0.0012, 0.3342, 0.0563], ["N", 0.0, 0.5, 0.0704], ["N", 0.1667, 0.8333, 0.0704], ["N", 0.0, 0.0, 0.0704], ["N", 0.1667, 0.3333, 0.0704], ["N", 0.3333, 0.6667, 0.0704], ["N", 0.3333, 0.1667, 0.0704], ["N", 0.5, 0.5, 0.0704], ["N", 0.6667, 0.8333, 0.0704], ["N", 0.5, 0.0, 0.0704], ["N", 0.6667, 0.3333, 0.0704], ["N", 0.8333, 0.6667, 0.0704], ["N", 0.8333, 0.1667, 0.0704], ["Ga", 0.0, 0.5, 0.113], ["Ga", 0.1667, 0.8333, 0.113], ["Ga", 0.0, 0.0, 0.113], ["Ga", 0.1667, 0.3333, 0.113], ["Ga", 0.3333, 0.6667, 0.113], ["Ga", 0.3333, 0.1667, 0.113], ["Ga", 0.5, 0.5, 0.113], ["Ga", 0.6667, 0.8333, 0.113], ["Ga", 0.5, 0.0, 0.113], ["Ga", 0.6667, 0.3333, 0.113], ["Ga", 0.8333, 0.6667, 0.113], ["Ga", 0.8333, 0.1667, 0.113], ["N", 0.1667, 0.6667, 0.1269], ["N", 0.3333, 1.0, 0.1269], ["N", 0.1667, 0.1667, 0.1269], ["N", 0.3333, 0.5, 0.1269], ["N", 0.5, 0.8333, 0.1269], ["N", 0.5, 0.3333, 0.1269], ["N", 0.6667, 0.6667, 0.1269], ["N", 0.8333, 1.0, 0.1269], ["N", 0.6667, 0.1667, 0.1269], ["N", 0.8333, 0.5, 0.1269], ["N", 0.0, 0.8333, 0.1269], ["N", 1.0, 0.3333, 0.1269], ["Ga", 0.1667, 0.6667, 0.1695], ["Ga", 0.3333, 1.0, 0.1695], ["Ga", 0.1667, 0.1667, 0.1695], ["Ga", 0.3333, 0.5, 0.1695], ["Ga", 0.5, 0.8333, 0.1695], ["Ga", 0.5, 0.3333, 0.1695], ["Ga", 0.6667, 0.6667, 0.1695], ["Ga", 0.8333, 1.0, 0.1695], ["Ga", 0.6667, 0.1667, 0.1695], ["Ga", 0.8333, 0.5, 0.1695], ["Ga", 0.0, 0.8333, 0.1695], ["Ga", 1.0, 0.3333, 0.1695], ["N", 0.0, 0.5, 0.1834], ["N", 0.1667, 0.8333, 0.1834], ["N", 0.0, 0.0, 0.1834], ["N", 0.1667, 0.3333, 0.1834], ["N", 0.3333, 0.6667, 0.1834], ["N", 0.3333, 0.1667, 0.1834], ["N", 0.5, 0.5, 0.1834], ["N", 0.6667, 0.8333, 0.1834], ["N", 0.5, 0.0, 0.1834], ["N", 0.6667, 0.3333, 0.1834], ["N", 0.8333, 0.6667, 0.1834], ["N", 0.8333, 0.1667, 0.1834], ["Ga", 0.0, 0.5, 0.226], ["Ga", 0.1667, 0.8333, 0.226], ["Ga", 0.0, 0.0, 0.226], ["Ga", 0.1667, 0.3333, 0.226], ["Ga", 0.3333, 0.6667, 0.226], ["Ga", 0.3333, 0.1667, 0.226], ["Ga", 0.5, 0.5, 0.226], ["Ga", 0.6667, 0.8333, 0.226], ["Ga", 0.5, 0.0, 0.226], ["Ga", 0.6667, 0.3333, 0.226], ["Ga", 0.8333, 0.6667, 0.226], ["Ga", 0.8333, 0.1667, 0.226], ["N", 0.1667, 0.6667, 0.2399], ["N", 0.3333, 1.0, 0.2399], ["N", 0.1667, 0.1667, 0.2399], ["N", 0.3333, 0.5, 0.2399], ["N", 0.5, 0.8333, 0.2399], ["N", 0.5, 0.3333, 0.2399], ["N", 0.6667, 0.6667, 0.2399], ["N", 0.8333, 1.0, 0.2399], ["N", 0.6667, 0.1667, 0.2399], ["N", 0.8333, 0.5, 0.2399], ["N", 0.0, 0.8333, 0.2399], ["N", 1.0, 0.3333, 0.2399], ["H", 0.3333, 1.0, 0.2621], ["H", 0.1667, 0.1667, 0.2621], ["H", 0.3333, 0.5, 0.2621], ["H", 0.5, 0.8333, 0.2621], ["H", 0.6667, 0.6667, 0.2621], ["H", 0.6667, 0.1667, 0.2621], ["H", 0.8333, 0.5, 0.2621], ["H", 0.0, 0.8333, 0.2621], ["H", 1.0, 0.3333, 0.2621], ["O", 0.9494, 0.8574, 0.8231], ["O", 0.6803, 0.6261, 0.9126], ["Sm", 0.7128, 0.7264, 0.739], ["Sm", 0.3773, 0.0204, 0.6825], ["O", 0.7588, 0.1079, 0.7741], ["Sm", 0.531, 0.6882, 0.9359], ["O", 0.1408, 0.3477, 0.9567], ["O", 0.9628, 0.3131, 0.822], ["O", 0.9611, 0.1665, 0.8701], ["O", 0.1887, 0.6912, 0.761], ["O", 0.5755, 0.635, 0.7014], ["Ta", 0.6544, 0.0755, 0.739], ["O", 0.9316, 0.7574, 0.7522], ["O", 0.012, 0.5195, 0.6485], ["O", 0.9786, 0.3865, 0.7646], ["O", 0.6832, 0.8599, 0.9612], ["O", 0.9845, 0.0183, 0.6489], ["O", 0.4604, 0.4682, 0.6493], ["O", 0.1758, 0.1387, 0.9098], ["Ta", 0.2862, 0.8609, 0.7825], ["O", 0.0449, 0.0907, 0.754], ["O", 0.8067, 0.0115, 0.826], ["O", 0.0234, 0.5273, 0.9606], ["O", 0.3093, 0.0038, 0.9129], ["O", 0.7366, 0.1215, 0.9096], ["Sm", 0.0131, 0.8549, 0.6699], ["O", 0.0331, 0.5237, 0.8564], ["Sm", 0.4667, 0.5333, 0.7972], ["Sm", 0.9698, 0.1564, 0.925], ["Ta", 0.0614, 0.3737, 0.8607], ["O", 0.5884, 0.7869, 0.8921], ["O", 0.3846, 0.6947, 0.8086], ["O", 0.153, 0.1313, 0.8324], ["Sm", 0.1555, 0.5328, 0.7999], ["O", 0.8423, 0.1868, 0.6495], ["O", 0.3572, 0.0219, 0.812], ["O", 0.7506, 0.4528, 0.7127], ["Ta", 0.1524, 0.6455, 0.6782], ["Ta", 0.1802, 0.5208, 0.9332], ["O", 0.1302, 0.6465, 0.9142], ["O", 0.6324, 0.738, 0.78], ["O", 0.828, 0.6267, 0.9609], ["Ta", 0.9755, 0.6445, 0.9335], ["O", 0.2064, 0.9524, 0.7635], ["Sm", 0.95, 0.6546, 0.8323], ["Sm", 0.5974, 0.8939, 0.8017], ["O", 0.5718, 0.4713, 0.7539], ["O", 0.6736, 0.841, 0.6511], ["Sm", 0.3987, 0.7027, 0.8614], ["O", 0.3244, 0.6425, 0.9615], ["Sm", 0.8508, 0.3494, 0.6774], ["Ta", 0.9551, 0.0048, 0.8421], ["Ta", 0.7024, 0.7109, 0.8745], ["O", 0.4092, 0.2037, 0.8651], ["Ta", 0.0591, 0.9462, 0.7386], ["Ta", 0.3083, 0.3049, 0.6695], ["Sm", 0.1065, 0.3124, 0.7413], ["O", 0.1845, 0.8243, 0.6507], ["Ta", 0.8142, 0.3009, 0.7939], ["O", 0.8797, 0.4999, 0.7961], ["Sm", 0.489, 0.7577, 0.6806], ["O", 0.9007, 0.896, 0.7092], ["O", 0.5717, 0.2479, 0.9169], ["O", 0.1329, 0.8218, 0.9622], ["O", 0.4599, 0.3891, 0.9146], ["O", 0.8346, 0.6755, 0.6477], ["O", 0.822, 0.4928, 0.9153], ["O", 0.0127, 0.8158, 0.9148], ["O", 0.5479, 0.5062, 0.9629], ["O", 0.8305, 0.1932, 0.9617], ["O", 0.2605, 0.4392, 0.7741], ["Sm", 0.8257, 0.0206, 0.6793], ["O", 0.7718, 0.6002, 0.8607], ["O", 0.0555, 0.3734, 0.9043], ["O", 0.175, 0.7538, 0.8147], ["O", 0.2387, 0.4565, 0.8455], ["O", 0.0154, 0.6791, 0.697], ["O", 0.1764, 0.99, 0.7059], ["O", 0.5651, 0.6517, 0.8442], ["O", 0.6779, 0.3486, 0.6509], ["O", 0.4706, 0.3139, 0.6985], ["O", 0.5302, 0.9227, 0.847], ["O", 0.6808, 0.2794, 0.7608], ["O", 0.6355, 0.9156, 0.7191], ["O", 0.8144, 0.1847, 0.714], ["Sm", 0.9721, 0.574, 0.7424], ["Ta", 0.584, 0.337, 0.7326], ["O", 0.3077, 0.148, 0.6506], ["O", 0.2177, 0.2911, 0.7032], ["O", 0.5075, 0.9784, 0.6528], ["O", 0.6785, 0.3349, 0.9634], ["O", 0.4358, 0.3159, 0.8057], ["Ta", 0.6644, 0.167, 0.9419], ["Sm", 0.6583, 0.5268, 0.6734], ["Sm", 0.7138, 0.1046, 0.8604], ["O", 0.2985, 0.6399, 0.6511], ["O", 0.3098, 0.1311, 0.9592], ["O", 0.1781, 0.3196, 0.6472], ["O", 0.4775, 0.9434, 0.7664], ["O", 0.325, 0.5735, 0.9069], ["Ta", 0.6424, 0.4554, 0.9337], ["O", 0.0185, 0.0151, 0.9581], ["O", 0.6888, 0.2274, 0.8242], ["O", 0.3113, 0.7904, 0.6981], ["Ta", 0.1517, 0.9727, 0.9377], ["Ta", 0.3717, 0.1968, 0.9049], ["Ta", 0.3359, 0.1627, 0.827], ["O", 0.5324, 0.1315, 0.7201], ["O", 0.8672, 0.8945, 0.8759], ["O", 0.082, 0.4876, 0.7043], ["O", 0.5229, 0.0176, 0.9605]]}, "definitions": "The barrier for holes is the channel's valence edge less the insulator's, and that for electrons is the insulator's conduction edge less the channel's. By our own rule, the glass's valence edge passes over one filled level for every 20 anions, which in oxides usually puts it 0.2 to 0.7 eV under the highest, and with nitrogen can put it further. Its conduction edge passes over up to as many empty levels that are spread over fewer than ten atoms.", "notes_on_the_results": {"known_limit": "Against 12 measured cases on GaN and SiC, ten of this method's conduction edges were within about 0.8 eV, as often high as low. MgO's was about 3 eV too low, and that of an oxide of Al and Ti 1.5 eV too high. So a change in the barrier for electrons between insulators was no better than predicting none. Where our DFT code holds a lanthanide's 4f shell in the core, it uses pslibrary's PAW files with an added f projector. That projector was set by agreement with VASP, so a repeat in VASP isn't wholly independent. "}, "run_times": ["r²SCAN and HSE06 on the channel's crystal in our DFT code (4 atoms): 11 s on 16 vCPUs (Intel Xeon).", "melt, quench and vibrations of the glass with PET-MAD, 6 runs (96 atoms): 1,898 to 2,671 s each on 4 vCPUs (AMD EPYC, Intel Xeon).", "r²SCAN relaxation of the glass in our DFT code, 6 runs (96 atoms): 141 to 667 s each on 16 vCPUs (AMD EPYC, Intel Xeon).", "levels of the glass in our DFT code, once with HSE06 and twice with dielectric-dependent PBE0, 6 runs (96 atoms): 195 to 432 s each on 16 vCPUs (AMD EPYC, Intel Xeon).", "melt and quench of the insulator on the channel with PET-MAD, 10 runs (279 atoms): 646 to 1,479 s each on 16 vCPUs (AMD EPYC, Intel Xeon).", "r²SCAN relaxation of the stack in our DFT code, 10 runs (369 atoms): 610 to 1,834 s each on 16 vCPUs (AMD EPYC, Intel Xeon)."]}